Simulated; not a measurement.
{"molecule": "NbF4(NHMe)", "what": "How tetrafluoro(methylamido)niobium ionises, takes up an electron and breaks into ions, in the gas", "formula": "CH4F4NNb", "ligands": {"NHMe": "methylamido"}, "about": "Each species is calculated as one molecule in vacuum, in its lowest form found. Molecules are chosen to fill series, and some have never been made.", "series": ["The ions of NbF4X, in the gas", "Ions by the loss of F from NbF4X, in the gas", "Ions by the loss of X from NbF4X, in the gas"], "method": {"program": "PySCF 2.15.1, with density fitting. Our own code converges most of its orbitals, by direct minimisation, moves the atoms, and does some of its sums in a faster order.", "structures": "Relaxed in ωB97X-D3(BJ) and def2-TZVP (def2-SVP on C and H past 12 atoms), with core potentials beyond Kr, and with diffuse s and p functions for an anion. Differences of its forces gave the harmonic vibrations. Hirshfeld's charges and spins rest on spherical, spin-restricted Hartree–Fock atoms in their ground configurations, with fractional fillings.", "search": "A neutral's shapes, conformers and spins were searched with the learned potential OrbMol-v2, and then with DFT. Each ion was relaxed in its likely spins, first in def2-SVP, from the neutral's structure, from forms that the potential proposed and, with up to 8 atoms, from stretched and bent ones. It's the lowest form that any start reached, even if its bonds changed. Other isomers weren't searched for, and may lie lower.", "energies": "Differences of single points on those structures, with all electrons and scalar relativity (X2C), in x2c-TZVPPall with diffuse s, p and d functions (on H, x2c-TZVPall with a diffuse s). Each electronic state is the lowest found in ωB97X-D3(BJ), and the other methods start from it. Open shells are unrestricted, and so is a singlet where that was found to lower it. The main method is ωB97M-V, whose VV10 term is added after convergence, and B2GP-PLYP is a double hybrid. Each species has the spin that is lowest in ωB97M-V, unless all three other functionals put another lower. PBE0, and r²SCAN more so, tend to spread a hole or an extra electron too widely, which makes such ions too stable. An anion counts only if it holds its electron, in ωB97M-V and at its own structure, since the energy of one that doesn't depends on the basis.", "CCSD(T)": "On BHandHLYP's determinant of the same state, in x2c-QZVPPall with diffuse s to f functions (on H, x2c-TZVPPall with diffuse s and p). The empty orbitals are cut to the natural ones with fillings over about 10⁻⁴, and MP2 adds the rest. The valence is correlated, with the outer core of groups 1 to 12 and the filled d shell of groups 13 and 14. It isn't extrapolated to a complete basis.", "shared_terms": "Every method's value includes the same spin–orbit shift, from two-component X2C with Boettger's screening, in a split-valence basis, with 30% exact and 70% non-collinear Slater exchange, whose spin part is scaled where a transition metal's spin would otherwise change. In tests that scaling itself lowered a state by up to 0.14 eV (2% of an ionisation energy), and which states had it isn't recorded. The shift can also miss much of a degenerate level's lowering, which matters most in small radicals of heavy metals. Adiabatic values and thresholds are for 0 K, with the same unscaled zero-point energies. Vertical ones have none. An affinity is positive where the anion lies below the neutral.", "neutrals_whose_search_was_refined_in_PBE0-D3(BJ)_in_dft": ["NbF4(NHMe)", "NbF4", "NHMe"]}, "checks_against_measurements": ["On 24 measured vertical ionisation energies of transition metals' compounds (d⁰ and d¹⁰ halides and oxides, metallocenes and two carbonyls), ωB97M-V is off by a mean of 0.22 eV (2.3%), which passes the limit of 5% that was set beforehand, as do its trends. It had no case like this one, so this counts as unchecked.", "On 23 measured adiabatic ionisation energies of transition metals' compounds (small oxides, carbonyls, Cp compounds and three monofluorides), ωB97M-V is off by a mean of 0.22 eV (2.9%), which passes the limit of 5% that was set beforehand, as do its trends. It had no case like this one, so this counts as unchecked.", "On 36 measured adiabatic electron affinities of transition metals' compounds (mostly oxides and carbonyls, with only two halides), ωB97M-V is off by a mean of 0.20 eV (9.8%), which passes the limit of 12% that was set beforehand, as do its trends. It had no case like this one, so this counts as unchecked.", "On 14 measured vertical detachment energies (two thirds of them of metal halides' closed-shell anions), ωB97M-V is off by a mean of 0.13 eV (2.7%), but that is too few to judge. It gave no value for 1 more. Its mean signed error is -2.0%, and its largest is 0.22 eV. Its differences between related molecules are 17% off, and 5 of the 5 that are clearly not zero have the right sign. The other methods' mean errors are PBE0-D3(BJ) 11.1% on 14, r²SCAN-D4 15.0% on 14, B2GP-PLYP-D3(BJ) 5.4% on 14, CCSD(T) 1.2% on 14.", "On 16 measured thresholds of dissociative ionisation (of halomethanes, three hydrides and three carbonyls), ωB97M-V is off by a mean of 0.25 eV (2.1%), which passes the limit of 3% that was set beforehand, as do its trends. It had no case like this one, so this counts as unchecked.", "Vertical affinities and the other thresholds have no check of their own."], "check_of_the_search": "120 of these molecules, of up to 25 atoms, were drawn at random and calculated again from other starts, with twice the search. Of 63 main-group ones, 59 kept their ionisation energies and adiabatic affinity within 0.05 eV (about 0.5% of an ionisation energy), and in 1 a value changed by over 0.2 eV or only one search found the ion. Of 57 with a transition metal, 54 kept their ionisation energies and adiabatic affinity within 0.05 eV (about 0.5% of an ionisation energy), and in none a value changed by over 0.2 eV or only one search found the ion.", "check_in_a_second_code": "Psi4 1.11 repeated ωB97M-V's single points for 56 small molecules drawn at random, from its own first guess and with no search for the electronic state. Of 99 adiabatic ionisation energies and affinities, 88 agree within 0.02 eV (about 0.2% of an ionisation energy, or 1% of an affinity), and 9 differ by over 0.1 eV. In 8 of those Psi4's total energies are the higher, as they would be if it stopped in a higher state. The median difference is 0.3 meV. ", "ionisation": {"vertical_ionisation_energy": {"eV": {"ωB97M-V": 10.38, "PBE0-D3(BJ)": 10.24, "r²SCAN-D4": 10.07, "B2GP-PLYP-D3(BJ)": 10.43, "CCSD(T)": 10.53}, "agreement": "They agree on its sign, and span 0.46 eV (4% of ωB97M-V's).", "of_which_eV": {"spin–orbit": 0.0}}, "adiabatic_ionisation_energy": {"eV": {"ωB97M-V": 9.26, "PBE0-D3(BJ)": 9.16, "r²SCAN-D4": 9.05, "B2GP-PLYP-D3(BJ)": 9.32, "CCSD(T)": 9.39}, "agreement": "They agree on its sign, and span 0.34 eV (4% of ωB97M-V's).", "of_which_eV": {"zero-point": -0.05, "spin–orbit": 0.0}}, "the_ion's_relaxation_from_the_neutral's_structure_in_ωB97M-V_eV": -1.07, "the_orbital_that_is_emptied_in_ωB97M-V": {"percent_on": {"N 2p": 68, "H 1s": 10, "Nb 4d": 10, "F 2p": 6, "C 2p": 5}, "rms_radius_Å": 1.5, "without_that_electron_it_is_a": "doublet"}}, "attachment": {"vertical_electron_affinity": {"eV": {"ωB97M-V": 1.05, "PBE0-D3(BJ)": 1.0, "r²SCAN-D4": 0.8, "B2GP-PLYP-D3(BJ)": 0.92, "CCSD(T)": 1.0}, "agreement": "They agree on its sign, and span 0.25 eV (24% of ωB97M-V's).", "of_which_eV": {"spin–orbit": 0.0}}, "adiabatic_electron_affinity": {"eV": {"ωB97M-V": 1.68, "PBE0-D3(BJ)": 1.55, "r²SCAN-D4": 1.34, "B2GP-PLYP-D3(BJ)": 1.54, "CCSD(T)": 1.61}, "agreement": "They agree on its sign, and span 0.34 eV (20% of ωB97M-V's).", "of_which_eV": {"zero-point": 0.06, "spin–orbit": 0.0}}, "anion's_vertical_detachment_energy": {"eV": {"ωB97M-V": 2.22, "PBE0-D3(BJ)": 2.1, "r²SCAN-D4": 1.76, "B2GP-PLYP-D3(BJ)": 2.03, "CCSD(T)": 2.13}, "agreement": "They agree on its sign, and span 0.46 eV (21% of ωB97M-V's).", "of_which_eV": {"spin–orbit": 0.0}}, "the_ion's_relaxation_from_the_neutral's_structure_in_ωB97M-V_eV": -0.57, "the_extra_electron's_orbital_in_the_relaxed_anion_in_ωB97M-V": {"percent_on": {"Nb 4d": 74, "F 2p": 15, "beyond the free atoms' filled and partly filled shells": 8}, "rms_radius_Å": 1.4, "without_that_electron_it_is_a": "singlet"}}, "breaking": {"a_threshold_is": "The least energy that an electron has to bring, for two parts at rest in their lowest forms. An ion can appear later than that, since no barrier or rate of breaking is calculated, and attachment happens only at the molecule's resonances, which aren't calculated either. A negative threshold means that the step gives out energy. To break a bond into neutrals or an ion pair, an electron usually has to excite the molecule first, which can take several eV more than the energy given. Only the breaks that are listed were calculated, and another, such as one within a ligand or the loss of H2 or HX, may need less.", "breaks": [{"parts": [{"species": "NbF3(NHMe)", "name": "trifluoro(methylamido)niobium", "spins": {"NbF3(NHMe)": "doublet", "NbF3(NHMe)⁺": "singlet", "NbF3(NHMe)⁻": "singlet"}, "in_ωB97M-V_eV": {"adiabatic ionisation energy": 7.18, "adiabatic electron affinity": 1.04}}, {"species": "F", "name": "fluorine atom", "spins": {"F": "doublet", "F⁺": "triplet", "F⁻": "singlet"}, "in_ωB97M-V_eV": {"adiabatic ionisation energy": 17.43, "adiabatic electron affinity": 3.34}}], "thresholds": [{"bond dissociation energy at 0 K": "NbF4(NHMe) → NbF3(NHMe) + F", "eV": {"ωB97M-V": 5.34, "PBE0-D3(BJ)": 5.24, "r²SCAN-D4": 5.58, "B2GP-PLYP-D3(BJ)": 5.42, "CCSD(T)": 5.45}, "agreement": "They agree on its sign, and span 0.34 eV (6% of ωB97M-V's).", "of_which_eV": {"zero-point": -0.1, "spin–orbit": 0.0}}, {"dissociative ionisation": "e⁻ + NbF4(NHMe) → NbF3(NHMe)⁺ + F + 2 e⁻", "eV": {"ωB97M-V": 12.52, "PBE0-D3(BJ)": 12.35, "r²SCAN-D4": 12.49, "B2GP-PLYP-D3(BJ)": 12.46, "CCSD(T)": 12.55}, "agreement": "They agree on its sign, and span 0.20 eV (2% of ωB97M-V's).", "of_which_eV": {"zero-point": -0.06, "spin–orbit": 0.0}, "dissociation_energy_of_NbF4(NHMe)⁺_into_these_in_ωB97M-V_eV": 3.25}, {"dissociative ionisation": "e⁻ + NbF4(NHMe) → NbF3(NHMe) + F⁺ + 2 e⁻", "eV": {"ωB97M-V": 22.77, "PBE0-D3(BJ)": 22.67, "r²SCAN-D4": 23.11, "B2GP-PLYP-D3(BJ)": 22.79, "CCSD(T)": 22.78}, "agreement": "They agree on its sign, and span 0.44 eV (2% of ωB97M-V's).", "of_which_eV": {"zero-point": -0.1, "spin–orbit": 0.0}, "dissociation_energy_of_NbF4(NHMe)⁺_into_these_in_ωB97M-V_eV": 13.51}, {"dissociative attachment": "e⁻ + NbF4(NHMe) → NbF3(NHMe)⁻ + F", "eV": {"ωB97M-V": 4.3, "PBE0-D3(BJ)": 4.51, "r²SCAN-D4": 4.82, "B2GP-PLYP-D3(BJ)": 4.46, "CCSD(T)": 4.31}, "agreement": "They agree on its sign, and span 0.52 eV (12% of ωB97M-V's).", "of_which_eV": {"zero-point": -0.13, "spin–orbit": -0.01}, "dissociation_energy_of_NbF4(NHMe)⁻_into_these_in_ωB97M-V_eV": 5.98}, {"dissociative attachment": "e⁻ + NbF4(NHMe) → NbF3(NHMe) + F⁻", "eV": {"ωB97M-V": 2.0, "PBE0-D3(BJ)": 2.02, "r²SCAN-D4": 2.3, "B2GP-PLYP-D3(BJ)": 2.07, "CCSD(T)": 2.11}, "agreement": "They agree on its sign, and span 0.30 eV (15% of ωB97M-V's).", "of_which_eV": {"zero-point": -0.1, "spin–orbit": 0.0}, "dissociation_energy_of_NbF4(NHMe)⁻_into_these_in_ωB97M-V_eV": 3.68}, {"ion pair": "e⁻ + NbF4(NHMe) → NbF3(NHMe)⁺ + F⁻ + e⁻", "eV": {"ωB97M-V": 9.18, "PBE0-D3(BJ)": 9.13, "r²SCAN-D4": 9.21, "B2GP-PLYP-D3(BJ)": 9.11, "CCSD(T)": 9.21}, "agreement": "They agree on its sign, and span 0.10 eV (1% of ωB97M-V's).", "of_which_eV": {"zero-point": -0.06, "spin–orbit": 0.0}}]}, {"parts": [{"species": "NbF4", "name": "niobium tetrafluoride", "spins": {"NbF4": "doublet", "NbF4⁺": "singlet", "NbF4⁻": "singlet"}, "in_ωB97M-V_eV": {"adiabatic ionisation energy": 8.25, "adiabatic electron affinity": 1.66}}, {"species": "NHMe", "name": "methylaminyl radical", "spins": {"NHMe": "doublet", "NHMe⁺": "singlet", "NHMe⁻": "singlet"}, "in_ωB97M-V_eV": {"adiabatic ionisation energy, to NHMe⁺ (rearranged)": 5.94, "adiabatic electron affinity": 0.39}, "notes": ["NHMe⁺ has 1 stretched or broken C–H bond (2.00 Å) and 1 new N–H contact at a bonding distance (1.02 Å).", "In the search's def2-SVP, the lowest form with the neutral's bonds is a triplet 3.9 eV higher, which may not be a minimum."]}], "thresholds": [{"bond dissociation energy at 0 K": "NbF4(NHMe) → NbF4 + NHMe", "eV": {"ωB97M-V": 3.24, "PBE0-D3(BJ)": 3.2, "r²SCAN-D4": 3.3, "B2GP-PLYP-D3(BJ)": 3.42, "CCSD(T)": 3.43}, "agreement": "They agree on its sign, and span 0.23 eV (7% of ωB97M-V's).", "of_which_eV": {"zero-point": -0.17, "spin–orbit": 0.0}}, {"dissociative ionisation": "e⁻ + NbF4(NHMe) → NbF4⁺ + NHMe + 2 e⁻", "eV": {"ωB97M-V": 11.49, "PBE0-D3(BJ)": 11.39, "r²SCAN-D4": 11.3, "B2GP-PLYP-D3(BJ)": 11.58, "CCSD(T)": 11.63}, "agreement": "They agree on its sign, and span 0.33 eV (3% of ωB97M-V's).", "of_which_eV": {"zero-point": -0.13, "spin–orbit": 0.0}, "dissociation_energy_of_NbF4(NHMe)⁺_into_these_in_ωB97M-V_eV": 2.23}, {"dissociative ionisation": "e⁻ + NbF4(NHMe) → NbF4 + NHMe⁺ (rearranged) + 2 e⁻", "eV": {"ωB97M-V": 9.18, "PBE0-D3(BJ)": 9.3, "r²SCAN-D4": 9.5, "B2GP-PLYP-D3(BJ)": 9.37, "CCSD(T)": 9.38}, "agreement": "They agree on its sign, and span 0.32 eV (3% of ωB97M-V's).", "of_which_eV": {"zero-point": -0.03, "spin–orbit": 0.0}, "dissociation_energy_of_NbF4(NHMe)⁺_into_these_in_ωB97M-V_eV": -0.08}, {"dissociative attachment": "e⁻ + NbF4(NHMe) → NbF4⁻ + NHMe", "eV": {"ωB97M-V": 1.58, "PBE0-D3(BJ)": 1.84, "r²SCAN-D4": 1.98, "B2GP-PLYP-D3(BJ)": 1.83, "CCSD(T)": 1.7}, "agreement": "They agree on its sign, and span 0.40 eV (25% of ωB97M-V's).", "of_which_eV": {"zero-point": -0.2, "spin–orbit": -0.01}, "dissociation_energy_of_NbF4(NHMe)⁻_into_these_in_ωB97M-V_eV": 3.26}, {"dissociative attachment": "e⁻ + NbF4(NHMe) → NbF4 + NHMe⁻", "eV": {"ωB97M-V": 2.85, "PBE0-D3(BJ)": 2.93, "r²SCAN-D4": 3.05, "B2GP-PLYP-D3(BJ)": 3.06, "CCSD(T)": 2.99}, "agreement": "They agree on its sign, and span 0.21 eV (7% of ωB97M-V's).", "of_which_eV": {"zero-point": -0.23, "spin–orbit": 0.0}, "dissociation_energy_of_NbF4(NHMe)⁻_into_these_in_ωB97M-V_eV": 4.53}, {"ion pair": "e⁻ + NbF4(NHMe) → NbF4⁻ + NHMe⁺ (rearranged) + e⁻", "eV": {"ωB97M-V": 7.52, "PBE0-D3(BJ)": 7.93, "r²SCAN-D4": 8.17, "B2GP-PLYP-D3(BJ)": 7.78, "CCSD(T)": 7.65}, "agreement": "They agree on its sign, and span 0.65 eV (9% of ωB97M-V's).", "of_which_eV": {"zero-point": -0.06, "spin–orbit": -0.01}}]}], "notes": ["In ωB97M-V the lowest dissociative ionisation here is e⁻ + NbF4(NHMe) → NbF4 + NHMe⁺ (rearranged) + 2 e⁻, at 9.18 eV. It's the lowest in the other methods too.", "Of the thresholds given, the lowest whose ion keeps its own bonds is e⁻ + NbF4(NHMe) → NbF4⁺ + NHMe + 2 e⁻, at 11.49 eV.", "In ωB97M-V the form found of NbF4(NHMe)⁺ lies 0.08 eV above NbF4 and NHMe⁺ (rearranged), so it's at best metastable, and a loose complex of those would be lower.", "In ωB97M-V the lowest dissociative attachment here is e⁻ + NbF4(NHMe) → NbF4⁻ + NHMe, at 1.58 eV. It's the lowest in the other methods too."]}, "structures": [{"species": "NbF4(NHMe)", "spin": "singlet", "in_ωB97X-D3(BJ)": {"parts": [{"part": "Nb", "count": 1, "Hirshfeld_charge_e": 1.07}, {"part": "F", "count": 2, "distances_Å": {"Nb–F": 1.861}, "Hirshfeld_charge_e": -0.25}, {"part": "F", "count": 2, "distances_Å": {"Nb–F": 1.878}, "Hirshfeld_charge_e": -0.26}, {"part": "NHMe", "count": 1, "distances_Å": {"Nb–N": 1.928}, "Hirshfeld_charge_e": -0.06}], "angles_degrees": {"F–Nb–F": [91, 92, 124, 174], "F–Nb–N": [86, 88, 118]}, "zero_point_energy_eV": 1.738, "atoms_Å": "Nb 0.000 0.000 0.000; F -1.292 1.255 -0.466; F -1.288 -1.365 0.065; F 1.370 1.262 -0.213; F 0.533 -0.349 1.748; C 2.014 -0.776 -2.228; N 0.828 -1.017 -1.413; H 2.756 -1.564 -2.070; H 1.750 -0.747 -3.289; H 2.457 0.179 -1.954; H 0.353 -1.881 -1.645"}}, {"species": "NbF4(NHMe)⁺", "spin": "doublet", "⟨S²⟩_in_ωB97M-V": 0.75, "starts_relaxed": {"by the learned potential": 22, "by DFT": 3}, "in_ωB97X-D3(BJ)": {"parts": [{"part": "Nb", "count": 1, "Hirshfeld_charge_e": 1.27, "Hirshfeld_spin": 0.03}, {"part": "F", "count": 4, "distances_Å": {"Nb–F": 1.812}, "Hirshfeld_charge_e": -0.16, "Hirshfeld_spin": 0.0}, {"part": "NHMe", "count": 1, "distances_Å": {"Nb–N": 2.266}, "Hirshfeld_charge_e": 0.37, "Hirshfeld_spin": 0.95}], "angles_degrees": {"F–Nb–F": [97, 98, 99, 116, 119, 120], "F–Nb–N": [81, 82, 83, 178]}, "zero_point_energy_eV": 1.692, "atoms_Å": "Nb 0.000 0.000 0.000; F -1.356 -0.517 -1.085; F 1.505 0.678 -0.740; F 0.210 -0.797 1.611; F -0.747 1.551 0.566; C 2.058 -2.587 -0.305; N 0.852 -1.963 -0.744; H 2.568 -1.998 0.455; H 1.824 -3.589 0.087; H 2.719 -2.755 -1.169; H 0.379 -2.509 -1.466"}}, {"species": "NbF4(NHMe)⁻", "spin": "doublet", "⟨S²⟩_in_ωB97M-V": 0.75, "starts_relaxed": {"by the learned potential": 22, "by DFT": 2}, "in_ωB97X-D3(BJ)": {"parts": [{"part": "Nb", "count": 1, "Hirshfeld_charge_e": 0.75, "Hirshfeld_spin": 0.82}, {"part": "F", "count": 2, "distances_Å": {"Nb–F": 1.919}, "Hirshfeld_charge_e": -0.34, "Hirshfeld_spin": 0.01}, {"part": "F", "count": 2, "distances_Å": {"Nb–F": 1.999}, "Hirshfeld_charge_e": -0.4, "Hirshfeld_spin": 0.05}, {"part": "NHMe", "count": 1, "distances_Å": {"Nb–N": 1.973}, "Hirshfeld_charge_e": -0.28, "Hirshfeld_spin": 0.05}], "angles_degrees": {"F–Nb–F": [90, 134, 179], "F–Nb–N": [87, 92, 113]}, "zero_point_energy_eV": 1.679, "atoms_Å": "Nb 0.000 0.000 0.000; F -1.309 1.247 -0.643; F -1.400 -1.420 0.137; F 1.410 1.411 -0.149; F 0.651 -0.459 1.746; C 2.004 -0.806 -2.233; N 0.820 -1.071 -1.440; H 2.772 -1.585 -2.109; H 1.779 -0.732 -3.308; H 2.436 0.144 -1.915; H 0.363 -1.941 -1.685"}}], "run_times": ["ωB97X-D3(BJ) relaxations of a neutral species, with its vibrations, and its single points in four functionals and with spin–orbit coupling, and its ions at that structure, its Hartree–Fock orbitals and its dipole in small fields, in PySCF, 2 runs (10 to 11 atoms): 838 to 1,202 s each on 8 vCPUs (Intel Xeon).", "CCSD(T) in a quadruple-zeta basis, in PySCF, 11 runs (10 to 11 atoms): 245 to 5,543 s each on 32 vCPUs (AMD EPYC, Intel Xeon).", "search over the ions' shapes, conformers and spins, with the learned potential OrbMol-v2, 4 runs (5 to 11 atoms): 22 to 43 s each on 4 vCPUs (AMD EPYC, Intel Xeon).", "ωB97X-D3(BJ) relaxations of a cation, with its vibrations, and its single points in four functionals and with spin–orbit coupling, in PySCF, 2 runs (10 to 11 atoms): 492 to 1,033 s each on 8 vCPUs (Intel Xeon).", "ωB97X-D3(BJ) relaxations of an anion, with its vibrations, and its single points in four functionals and with spin–orbit coupling, in PySCF, 2 runs (10 to 11 atoms): 1,062 to 1,343 s each on 8 vCPUs (AMD EPYC, Intel Xeon).", "search over shapes, conformers and spins, with the learned potential OrbMol-v2 (10 atoms): 23 s on 4 vCPUs (AMD EPYC).", "ωB97X-D3(BJ) relaxations of a neutral species, with its vibrations, and its single points in four functionals and with spin–orbit coupling, and its ions at that structure, its Hartree–Fock orbitals and its dipole in small fields, in PySCF, 3 runs (1 to 6 atoms): 14 to 606 s each on 4 vCPUs (AMD EPYC).", "CCSD(T) in a quadruple-zeta basis, in PySCF, 6 runs (1 to 6 atoms): 7 to 38 s each on 4 vCPUs (AMD EPYC).", "ωB97X-D3(BJ) relaxations of a cation, with its vibrations, and its single points in four functionals and with spin–orbit coupling, in PySCF, 3 runs (1 to 6 atoms): 10 to 274 s each on 4 vCPUs (AMD EPYC).", "ωB97X-D3(BJ) relaxations of an anion, with its vibrations, and its single points in four functionals and with spin–orbit coupling, in PySCF, 3 runs (1 to 6 atoms): 13 to 918 s each on 4 vCPUs (AMD EPYC).", "CCSD(T) in a quadruple-zeta basis, in PySCF, 6 runs (5 atoms): 84 to 1,215 s each on 16 vCPUs (AMD EPYC, Intel Xeon)."]}